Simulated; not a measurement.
{"material": "amorphous Ta₅₈Nb₂₈Hf₁₄ oxide", "family": "optical oxide films and glasses", "design": {"base": "Ta", "second": "Hf", "second_percent": 14, "third": "Nb", "third_percent": 28, "fourth": null, "fourth_percent": 0}, "nominal_atomic_percent": {"Hf": 4.08, "Nb": 8.16, "O": 70.85, "Ta": 16.91}, "method": "One cell of this glass, which learned potentials quenched from the melt and DFT then relaxed. One cell's values scatter about the glass's. Springs kept the hot anions from pairing. So fast a quench leaves more disorder than a real glass has, and the composition may really crystallise or unmix. VASP then calculated the cells in r²SCAN+rVV10 at one k-point, without spin. A learned potential proposes how the ions follow a strain or a field, and directions in which it slides are pinned. That can leave one cell's modulus a fifth too high. The moduli are Voigt's averages, an upper bound. Neighbours are counted within 1.32 times the cation's usual distance to its three nearest anions, and their means are over the cations. The mean bond length averages each kind of bond's median. The formation energy is from the elements' crystals and molecules, with no correction. The electrons' responses are plain r²SCAN's. The spectrum is of independent electrons on a finer mesh, with the empty bands raised by HSE06's shift. Tauc's line is fitted where α is 30,000 to 200,000 per cm, and no gap is given where it ends well below the cells' lowest transitions. The index is at 633 nm, from ε∞ in a finite field, with that spectrum's dispersion.", "check_against_measurements": {"summary": "Against measurements on dense films and bulk glasses of oxides and oxynitrides, this method's mean error, and its root-mean-square error in a change, were: density 1% low and 5% (45 cases); Young's modulus 18% low and 21% (29 cases); index 1% high and 3% (34 cases); dielectric constant κ 3% low and 37% (76 cases); Tauc gap 13% low and 23% (31 cases, and 1 with no value). Over amorphous materials of all sorts, they were 1% high and 2% for 50 bond lengths, and 1% high and 13% for 53 coordination numbers. No formation energy or thermal conductivity was compared.", "properties": {"density": {"bar": "met", "least_change_taken_as_resolved": "12%"}, "Young's modulus": {"bar": "missed, with an error in a change of 21% (23% among films), against a bar of 11% and 64% for predicting no change", "least_change_taken_as_resolved": "26%"}, "refractive index": {"bar": "missed, with an error in a change of 4.1% among films, against a bar of 3.5% and 19% for predicting no change", "least_change_taken_as_resolved": "7%"}, "dielectric constant κ": {"bar": "missed, with an error in a change of 37% (45% among films), against a bar of 15% and 90% for predicting no change", "least_change_taken_as_resolved": "57%"}, "Tauc gap": {"bar": "missed, with an error in a change of 23%, against a bar of 9% and 39% for predicting no change", "least_change_taken_as_resolved": "26%"}, "mean bond length": {"bar": "missed, with an error in a change of 2.7% among films, against a bar of 2% and 22% for predicting no change", "least_change_taken_as_resolved": "4%"}, "mean coordination number": {"bar": "missed, with an error in a change of 13% (15% among films), against a bar of 10% and 69% for predicting no change", "least_change_taken_as_resolved": "17%"}}}, "atoms_in_the_cell": {"Hf": 4, "Nb": 8, "O": 68, "Ta": 16}, "density_g_per_cm3": 6.675, "youngs_modulus_gpa": 84.042, "mean_coordination": 5.607, "mean_bond_length_angstrom": 1.976, "formation_energy_ev_per_atom": -3.058, "static_dielectric_constant": 18.448, "refractive_index": 2.113, "tauc_gap_ev": 4.249, "bulk_modulus_gpa": 46.372, "shear_modulus_gpa": 35.077, "electronic_dielectric_constant": 4.271, "hse06_gap_between_levels_at_gamma_ev": 4.277, "failures": [], "structure_from_the_learned_potential": {"cubic_cell_side_angstrom": 11.044, "positions_angstrom": {"Hf": [[8.76, 10.568, 2.367], [3.697, 3.536, 1.318], [9.99, 5.725, 9.316], [6.485, 4.865, 9.39]], "Nb": [[9.481, 9.105, 5.313], [2.446, 8.793, 5.783], [5.865, 9.316, 3.821], [2.54, 9.679, 10.189], [5.29, 6.89, 1.254], [10.464, 2.152, 9.144], [0.049, 7.643, 2.899], [7.076, 7.01, 6.418]], "O": [[9.479, 10.886, 5.944], [0.652, 9.655, 10.357], [9.479, 7.326, 1.906], [6.548, 3.082, 8.349], [0.922, 2.619, 10.163], [2.239, 3.625, 7.832], [6.894, 9.753, 2.133], [4.529, 9.169, 9.739], [4.129, 1.836, 7.899], [2.759, 10.253, 0.843], [4.917, 1.774, 1.665], [3.667, 5.881, 7.663], [4.619, 9.965, 2.244], [3.634, 2.919, 10.448], [9.541, 3.733, 9.309], [7.913, 5.991, 5.12], [9.724, 7.753, 9.956], [2.557, 7.823, 9.44], [3.857, 9.196, 4.358], [3.607, 3.011, 3.305], [5.068, 6.165, 10.044], [0.705, 2.648, 2.432], [10.228, 9.351, 3.426], [7.563, 1.028, 1.594], [0.602, 4.852, 5.863], [10.643, 5.393, 0.153], [1.778, 7.147, 6.344], [9.426, 5.681, 7.291], [8.532, 8.227, 6.688], [9.381, 3.665, 4.917], [2.801, 0.245, 9.388], [6.441, 5.643, 7.529], [0.171, 5.631, 2.992], [5.978, 0.048, 10.492], [7.378, 1.764, 5.829], [0.341, 1.291, 5.124], [3.66, 7.662, 1.429], [1.865, 10.847, 3.207], [10.243, 7.199, 4.81], [4.97, 5.013, 1.538], [6.582, 8.008, 0.24], [10.549, 10.14, 8.107], [7.438, 5.923, 1.466], [5.802, 7.586, 2.912], [9.667, 0.754, 10.068], [6.635, 3.328, 3.176], [0.81, 5.843, 8.655], [2.022, 4.525, 1.171], [5.994, 8.125, 5.397], [10.58, 0.212, 1.648], [7.883, 9.635, 4.277], [3.789, 8.499, 7.055], [6.091, 0.037, 7.557], [8.916, 9.433, 0.575], [5.665, 0.403, 3.953], [6.84, 3.611, 11.028], [8.013, 5.994, 9.987], [6.099, 8.109, 8.157], [2.227, 10.597, 6.526], [9.395, 1.092, 3.657], [9.841, 1.937, 7.245], [8.035, 9.713, 9.151], [1.148, 8.35, 1.628], [0.997, 1.343, 8.068], [5.021, 2.745, 5.612], [0.357, 9.333, 5.8], [1.776, 8.121, 3.917], [9.312, 3.7, 1.721]], "Ta": [[2.627, 2.201, 9.038], [9.854, 5.426, 5.531], [7.512, 4.063, 1.627], [9.9, 9.849, 9.831], [4.218, 7.41, 8.654], [0.354, 0.978, 3.097], [5.827, 1.922, 7.153], [6.227, 9.871, 8.961], [5.908, 0.214, 1.28], [1.846, 5.403, 7.241], [2.779, 9.261, 2.557], [9.167, 1.858, 5.46], [0.417, 0.111, 6.688], [5.219, 2.241, 3.82], [0.201, 4.403, 1.609], [8.403, 7.487, 0.368]]}}, "structure_relaxed_by_dft": {"cubic_cell_side_angstrom": 11.062, "positions_angstrom": {"Hf": [[8.784, 10.58, 2.372], [3.688, 3.534, 1.356], [10.001, 5.756, 9.308], [6.502, 4.86, 9.421]], "Nb": [[9.515, 9.102, 5.322], [2.467, 8.809, 5.782], [5.897, 9.312, 3.821], [2.54, 9.672, 10.204], [5.307, 6.878, 1.23], [10.476, 2.141, 9.161], [0.064, 7.642, 2.896], [7.081, 7.024, 6.452]], "O": [[9.519, 10.892, 5.934], [0.65, 9.643, 10.371], [9.499, 7.334, 1.906], [6.598, 3.097, 8.348], [0.904, 2.587, 10.209], [2.206, 3.676, 7.932], [6.917, 9.768, 2.128], [4.542, 9.195, 9.746], [4.146, 1.893, 7.941], [2.783, 10.258, 0.836], [4.938, 1.777, 1.695], [3.651, 5.907, 7.703], [4.638, 9.99, 2.259], [3.617, 2.873, 10.521], [9.59, 3.752, 9.288], [7.885, 6.015, 5.117], [9.709, 7.78, 9.936], [2.592, 7.81, 9.51], [3.866, 9.175, 4.354], [3.601, 3.001, 3.33], [5.099, 6.175, 10.104], [0.726, 2.646, 2.392], [10.265, 9.36, 3.439], [7.581, 1.024, 1.617], [0.527, 4.86, 5.913], [10.656, 5.415, 0.125], [1.831, 7.121, 6.276], [9.341, 5.712, 7.308], [8.546, 8.245, 6.698], [9.367, 3.669, 4.925], [2.778, 0.233, 9.395], [6.415, 5.675, 7.576], [0.195, 5.638, 2.96], [5.997, 0.062, 10.505], [7.406, 1.749, 5.85], [0.349, 1.295, 5.114], [3.69, 7.683, 1.429], [1.879, 10.853, 3.197], [10.246, 7.192, 4.801], [4.982, 5.007, 1.556], [6.599, 8.027, 0.24], [10.583, 10.199, 8.13], [7.426, 5.946, 1.473], [5.819, 7.618, 2.905], [9.663, 0.752, 10.104], [6.649, 3.327, 3.198], [0.78, 5.973, 8.613], [2.035, 4.559, 1.152], [6.011, 8.151, 5.424], [10.607, 0.201, 1.647], [7.912, 9.623, 4.276], [3.775, 8.518, 7.092], [6.082, 0.046, 7.557], [8.939, 9.445, 0.575], [5.669, 0.382, 3.999], [6.85, 3.612, 11.056], [8.03, 5.994, 10.012], [6.116, 8.134, 8.168], [2.241, 10.62, 6.519], [9.427, 1.073, 3.657], [9.877, 1.914, 7.244], [8.05, 9.756, 9.156], [1.159, 8.351, 1.614], [1.01, 1.383, 8.068], [5.051, 2.769, 5.624], [0.365, 9.323, 5.839], [1.768, 8.152, 3.911], [9.32, 3.738, 1.722]], "Ta": [[2.63, 2.188, 9.073], [9.809, 5.436, 5.546], [7.511, 4.071, 1.643], [9.91, 9.871, 9.853], [4.247, 7.419, 8.676], [0.37, 0.98, 3.091], [5.845, 1.938, 7.162], [6.234, 9.905, 8.97], [5.917, 0.213, 1.28], [1.829, 5.42, 7.242], [2.794, 9.266, 2.55], [9.194, 1.849, 5.46], [0.427, 0.122, 6.696], [5.232, 2.225, 3.828], [0.212, 4.408, 1.569], [8.42, 7.495, 0.368]]}}, "run_times": ["melt and quench on the learned potential PET-MAD-S 1.6, 6 runs (96 to 103 atoms): 4,998 to 7,516 s each on 4 vCPUs (AMD EPYC).", "r²SCAN+rVV10 relaxation in VASP, 6 runs (96 to 103 atoms): 656 to 1,594 s each on 16 vCPUs (AMD EPYC, Intel Xeon).", "r²SCAN response to a field in VASP, 4 runs (96 to 103 atoms): 1,526 to 3,955 s each on 16 vCPUs (AMD EPYC, Intel Xeon).", "r²SCAN+rVV10 force constants in VASP, 4 runs (96 to 103 atoms): 418 to 1,131 s each on 16 vCPUs (AMD EPYC, Intel Xeon).", "r²SCAN+rVV10 elastic constants in VASP, 6 runs (96 to 103 atoms): 838 to 1,405 s each on 16 vCPUs (AMD EPYC, Intel Xeon).", "HSE06 levels in VASP, 4 runs (96 to 103 atoms): 174 to 309 s each on 16 vCPUs (AMD EPYC, Intel Xeon).", "r²SCAN optical spectrum in VASP, 4 runs (96 to 103 atoms): 536 to 1,357 s each on 16 vCPUs (AMD EPYC, Intel Xeon).", "r²SCAN response to a field in VASP (again, by damped steps, as the Born charges had missed their sum rule) (103 atoms): 4,699 s on 16 vCPUs (Intel Xeon)."]}